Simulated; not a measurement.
{"formula": "K4YNp3S8", "space_group": "R-3m", "property": "electric field gradients and quadrupole couplings", "method": {"name": "r²SCAN+rVV10", "program": "dft", "known_error": "In our tests on 74 crystals, none a known magnet or with a U, 83 quadrupole couplings lay typically 10% from the measured ones, but small ones can be far off, and in four salts with nearly degenerate d orbitals Fe's Mössbauer splittings were mostly 1.6 to 3 times too large."}, "notes": ["The gradients are for atoms at rest. Vzz is the tensor's principal value of largest size. A coupling is the size of eQVzz/h, for the isotope's tabulated quadrupole moment Q (Stone, IAEA, INDC(NDS)-0833, 2021). A site's number counts its element's sites in the structure's order.", "Spin–orbit coupling is left out, which can move the gradients at and beside Np. In our tests it moved some heavy elements' by next to nothing, and Bi's in Bi₂Se₃ by over half.", "The gradients are those of the magnetic state, whose order, uneven filling of the orbitals or slight distortion can give a site a gradient or an asymmetry that the structure's symmetry forbids. Where it makes a site's atoms differ, the largest is given. An NQR line leaves out the hyperfine field of that order, which would split it.", "The remaining notes are on the crystal's structure and ground state.", "A partly filled 5f shell has several states in r²SCAN, and a calculation can end in one that is up to 0.1 eV per atom above the lowest, with another gap and another ranking of the magnetic orders.", "The ground state's moments on neptunium are the spins alone, without the orbital moments that spin–orbit coupling brings. The real moments on neptunium, and their order, may be quite different, or they may vanish.", "r²SCAN puts the filled 5f levels of neptunium too high and the empty ones too low, so the real gap may be much wider than r²SCAN's.", "The ground state's two gaps alone don't show whether spin–orbit coupling has inverted the bands.", "With spin–orbit coupling a gap in r²SCAN+rVV10 is usually too narrow, unless the bands are inverted, so it needn't be nearer the real one than the gap without.", "r²SCAN+rVV10 can choose the wrong magnetic order, or give one to a crystal that really has none."], "caution": "The crystal's structure or ground state is in some doubt; see the notes after the results.", "values": {"sites": {"K1": {"Vzz_1e21_V_per_m2": -1.3, "asymmetry": 0.0, "Vzz_axis": "along c", "isotope": "39K", "quadrupole_coupling_size_MHz": 1.89, "highest_NQR_line_MHz": 0.946}, "K2": {"Vzz_1e21_V_per_m2": -1.63, "asymmetry": 0.03, "Vzz_axis": "along c", "isotope": "39K", "quadrupole_coupling_size_MHz": 2.37, "highest_NQR_line_MHz": 1.19}, "Y": {"Vzz_1e21_V_per_m2": 1.77, "asymmetry": 0.0}, "Np": {"Vzz_1e21_V_per_m2": null}, "S1": {"Vzz_1e21_V_per_m2": 0.78, "asymmetry": 0.0, "isotope": "33S", "quadrupole_coupling_size_MHz": 1.31, "highest_NQR_line_MHz": 0.655}, "S2": {"Vzz_1e21_V_per_m2": 0.9, "asymmetry": 0.56, "isotope": "33S", "quadrupole_coupling_size_MHz": 1.51, "highest_NQR_line_MHz": 0.793}}}, "structure": {"cell": {"a": 8.242, "c": 21.741}, "sites": [["K", "3a", 0, 0, 0], ["K", "9e", 0.5, 0, 0], ["Y", "3b", 0, 0, 0.5], ["Np", "9d", 0.5, 0, 0.5], ["S", "6c", 0, 0, 0.2358], ["S", "18h", 0.1637, 0.8363, 0.5688]], "relaxed_in": "r²SCAN+rVV10", "starting_structure": "a calculated one from the Alexandria database"}, "ground_state": {"method": "r²SCAN+rVV10", "program": "dft", "energy_above_hull_meV_per_atom": 0, "magnetic_order": "ferromagnetic", "kind_of_order_is_decided_in_this_method": false}, "notes_on_the_results": {"notes": ["In 10²¹ V/m², Vzz comes out as +17.1 (asymmetry 0.14) at Np. That isn't given as a value, since the f shell may be partly filled, and this calculation can't be relied on for which of its orbitals are filled.", "The remaining notes are on the crystal's structure and ground state.", "The magnetic order is undecided, since the lowest states are too close to rank with confidence.", "The gap depends on the order: in r²SCAN+rVV10 and on the same k-points, another state, with opposed spins and no net moment, has a gap that is 0.15 eV wider."]}, "run_times": {"this_property": ["r²SCAN+rVV10 single point with electric field gradients (16 atoms, 98 k-points, spin-polarised): 51 s on 16 vCPUs (AMD EPYC)."]}}